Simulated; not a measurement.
{"formula": "MoNiP2", "space_group": "Pnma", "property": "band gap", "method": {"name": "HSE06, without phonons or spin–orbit coupling", "program": "dft", "known_error": "In our tests HSE06 closed several narrow gaps, of up to 0.3 eV, and an optical one of 0.75 eV. A zero can also be false where the real crystal has a lower symmetry."}, "caution": "The crystal's structure or ground state is in some doubt; see the notes after the results.", "values": {"band_gap_eV": 0.0}, "structure": {"cell": {"a": 5.468, "b": 3.216, "c": 11.863}, "sites": [["Mo", "4c", 0.0136, 0.25, 0.167], ["Ni", "4c", 0.0218, 0.25, 0.4135], ["P", "4c", 0.1431, 0.25, 0.6934], ["P", "4c", 0.1951, 0.25, 0.9659]], "relaxed_in": "r²SCAN", "starting_structure": "a calculated one from the Alexandria database"}, "ground_state": {"method": "r²SCAN", "program": "dft", "energy_above_hull_meV_per_atom": 91, "band_gap_eV": 0.0, "magnetic_order": "none"}, "notes_on_the_results": {"notes": ["The remaining notes are on the crystal's structure and ground state.", "The crystal lies 91 meV per atom above another structure of this formula, one from the Materials Project in space group P6_3/mmc."]}, "run_times": {"this_property": ["HSE06 single point with band energies (16 atoms, 135 k-points, bands at 12 k-points): 75 s on 16 vCPUs (Intel Xeon)."]}}